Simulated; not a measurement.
{"title": "Sc dissolved in Zr", "series": ["Guests in Zr, on the host's site", "Sc in elemental metals, on the host's site"], "method": "Plane-wave PAW DFT in our DFT code, in a neutral periodic cell of the ideal crystal, of fixed size, at 0 K, with no zero-point energy or spin–orbit coupling. The learned potential PET-MAD-S 1.6 proposed starting structures, and gives none of the values. r²SCAN relaxed them with quicker settings: a 2×2×2 k-mesh, a smearing of 0.2 eV, coarser grids, larger cores for a host's late metals, and plane waves that fade out around 390 eV. r²SCAN's energies are single points at those structures, on a 5×5×4 mesh (interpolated from a coarser one) with that cutoff at 390 eV and a search for lower electronic and magnetic states, and are extrapolated from a smearing of 0.1 eV to none. PBEsol, RPBE and optB86b-vdW gave single points on the coarse mesh, with spin only where r²SCAN has moments and with those structures stretched to each one's own lattice, and take r²SCAN's correction for the mesh.", "definitions": "A solution energy is that of putting one guest atom in the crystal, and is positive where that costs energy. The guest comes from hexagonal close-packed Sc. A removed host atom joins the host. A relaxation volume is by how much the defect would swell the crystal at a fixed shape (which the bulk modulus also assumes), from the cell's pressure. The strain energy is roughly what that swelling would take off the solution energy, and hasn't been taken off. A route's highest saddle includes the making of any vacancy, and so is its activation energy in equilibrium, along its easiest direction. Routes and sites that aren't listed aren't compared, and may be lower.", "known_errors": "These solution energies haven't been checked against measurements. In metals, solutes' activation energies by vacancies were on average 6% off the measured ones, and their differences 74%. That misses our mark for the differences. In tests, a final mesh 1.6 times as dense moved 9 solution energies by 0.03 eV on average (0.9% of their size, and 0.06 eV at most). Cells of twice the size moved 15 solution energies by 0.05 eV on average (1.4% of their size, and 0.19 eV at most). VASP in our DFT code's place moved 9 solution energies by 0.01 eV on average (0.3% of their size, and 0.03 eV at most).", "host": {"name": "Zr", "structure": "hexagonal close-packed", "space_group": "P6_3/mmc (194)", "r²SCAN lattice constants, Å": [3.245, 3.245, 5.155], "r²SCAN bulk modulus, GPa": 95, "supercell": "96 sites, at least 12.98 Å from their images"}, "sites": {"on the Zr site": {"solution energy, eV": {"r²SCAN": -0.16, "PBEsol": -0.14, "RPBE": -0.13, "optB86b-vdW": -0.15}, "agreement": "r²SCAN, PBEsol, RPBE and optB86b-vdW put it from -0.16 to -0.13 eV, a spread of 19% of r²SCAN's value.", "in r²SCAN": {"guest's nearest atoms' distances, Å": {"Zr": [3.19, 3.19, 3.19, 3.19, 3.19, 3.19, 3.25, 3.25, 3.25, 3.25, 3.25, 3.25]}, "guest's moment, μB": 0.0, "relaxation volume, Å³": 0.0, "those distances in the perfect crystal, Å": {"Zr": [3.19, 3.19, 3.19, 3.19, 3.19, 3.19, 3.24, 3.24, 3.24, 3.24, 3.24, 3.24]}, "guest's distance from the site, Å": 0.0, "largest move of a host atom, Å": 0.02, "strain energy of the fixed cell, eV": 0.0, "atoms around the guest (x y z from it, Å)": "Zr -1.63 -0.94 -2.57; Zr 0.00 1.89 -2.57; Zr 1.63 -0.95 -2.57; Zr 0.00 1.89 2.57; Zr -1.63 -0.94 2.58; Zr 1.64 -0.94 2.58; Zr -3.25 0.01 0.00; Zr 1.62 -2.82 0.00; Zr 1.63 2.81 0.00; Zr 3.25 0.00 0.00; Zr -1.63 2.81 0.00; Zr -1.62 -2.82 0.00"}}}, "compared": {"each route's highest saddle over the guest on its lowest site, eV": {"by vacancies": {"r²SCAN": 3.05, "PBEsol": 2.78, "RPBE": 2.73, "optB86b-vdW": 2.8}}}, "run_times": ["r²SCAN relaxation of the perfect supercell, in our DFT code (96 atoms): 91 s on 16 vCPUs (AMD EPYC).", "r²SCAN single points at the full cutoff, on the fine mesh with a search for lower electronic states, and on the coarse mesh, in our DFT code (96 atoms): 557 s on 16 vCPUs (AMD EPYC).", "single points in PBEsol, RPBE, optB86b-vdW, in our DFT code (96 atoms): 147 s on 8 vCPUs (AMD EPYC).", "relaxations of a reference crystal or molecule in each functional, in our DFT code, 4 runs (2 atoms): 6 to 13 s each on 8 vCPUs (AMD EPYC).", "a search for single sites' forms with the learned potential PET-MAD-S 1.6, which only proposes structures (96 atoms): 61 s on 4 vCPUs (AMD EPYC).", "r²SCAN relaxations of one site, in our DFT code (96 atoms): 150 s on 8 vCPUs (AMD EPYC 9755).", "r²SCAN single points at the full cutoff, on the fine mesh with a search for lower electronic states, and on the coarse mesh, in our DFT code (96 atoms): 33 s on one H100.", "single points in PBEsol, RPBE, optB86b-vdW, in our DFT code (96 atoms): 10 s on one H100."]}